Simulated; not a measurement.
{"formula": "Ba2CmWO6", "space_group": "C2/m", "property": "altermagnetism and spin splitting", "method": {"name": "r²SCAN+U (U = 3 eV on W)", "program": "dft", "known_error": "Its classing of a given order agreed with a second analysis for all 137 antiferromagnets in our tests, so it is as sure as the calculated order and structure."}, "notes": ["These values belong to the calculated collinear order, which may well not be the real one, and another order would have others.", "The values leave out spin–orbit coupling.", "The remaining notes are on the crystal's structure and ground state.", "Nearly all the compounds of Cm from which the hull is built are copies of like elements' compounds, so a missing competing phase is likelier than usual.", "The gap in r²SCAN+U may be too narrow, but a U on Mo or W can also open a gap in a crystal that is really a metal.", "The magnetic orders were compared without spin–orbit coupling, which is strong on W, and can change which is lowest.", "r²SCAN+U can choose the wrong magnetic order, or give one to a crystal that really has none.", "With a U, an order of the d orbitals can distort a crystal far more than it really does."], "caution": "The crystal's structure or ground state is in some doubt; see the notes after the results.", "values": {"is_altermagnet": false, "largest_spin_moment_within_a_sphere_μB": 6.3}, "structure": {"cell": {"a": 10.347, "b": 6.067, "c": 6.099, "beta": 125.71}, "sites": [["Ba", "4i", 0.2486, 0, 0.7424], ["Cm", "2a", 0, 0, 0], ["W", "2d", 0, 0.5, 0.5], ["O", "4i", 0.2751, 0, 0.2201], ["O", "8j", 0.03, 0.2651, 0.2977]], "relaxed_in": "r²SCAN+U (U = 3 eV on W)", "starting_structure": "a guess, made by putting other elements into another crystal's structure, with its cell estimated from like compounds, by learned potentials and a fit to DFT's volumes"}, "ground_state": {"method": "r²SCAN+U", "program": "dft", "energy_above_hull_meV_per_atom": 10, "magnetic_order": "antiferromagnetic"}, "notes_on_the_results": {"notes": ["In the calculated order, spins are parallel out to 4.20 Å, and opposed in all of the Cm–W pairs at 4.30 Å and in all of the Cm–Cm pairs at 6.00 Å. The real crystal's pattern can be another.", "It isn't an altermagnet, since a translation takes one spin's atoms to the other's, which makes the two spins' bands the same at every k-point. None of the orders that were searched is one.", "The remaining notes are on the crystal's structure and ground state.", "The crystal's relaxation began in space group Fm-3m with 10 atoms in the primitive cell, and didn't keep that symmetry.", "The lowest calculated mixture of competing phases rests on the fitted energy of W, with which that metal's compounds are usually off by 0.1 eV for each of its atoms, and seldom by over 0.3. Alloys and other metal-rich compounds of W are left out in r²SCAN+U, and one of them might lower the mixture."]}}